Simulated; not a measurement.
{"formula": "RbCuZrS3", "space_group": "Cmcm", "property": "relaxed structure and ground state", "method": {"name": "vdW-DF2", "program": "VASP 6.6.1", "in_general": "The crystal is relaxed with density functional theory in VASP, a plane-wave PAW code, using vdW-DF2, a nonlocal van der Waals functional, with spin. DFT starts from a learned potential's guess (PET-MAD or PET-OMat) where that lies near the starting structure, and from the starting structure too where the guess goes far. A few collinear magnetic orders are tried wherever a moment survives, and the relaxation keeps the starting symmetry unless such an order lowers it. All this is at 0 K, for perfectly ordered crystals, without zero-point energy, spin–orbit coupling or a Hubbard U. VASP gives the energies, forces and stresses, and our own optimiser moves the atoms and the cell, with the stress corrected for the finite cutoff."}, "structure": {"cell": {"a": 3.883, "b": 14.896, "c": 10.106}, "sites": [["Rb", "4c", 0, 0.2575, 0.25], ["Cu", "4c", 0, 0.5387, 0.25], ["Zr", "4a", 0, 0, 0], ["S", "4c", 0, 0.9418, 0.25], ["S", "8f", 0, 0.3827, 0.5487]], "relaxed_in": "vdW-DF2", "starting_structure": "a calculated one from the Alexandria database", "before_relaxation": {"space_group": "Cmcm", "cell": {"a": 3.785, "b": 14.941, "c": 9.861}, "sites": [["Rb", "4c", 0, 0.2562, 0.25], ["Cu", "4c", 0, 0.5328, 0.25], ["Zr", "4a", 0, 0, 0], ["S", "4c", 0, 0.94, 0.25], ["S", "8f", 0, 0.385, 0.5535]]}}, "values": {"volume_Å3_per_atom": 24.35, "density_g_per_cm3": 3.82, "formation_energy_eV_per_atom": -1.4, "band_gap_eV": 0.76, "least_direct_gap_eV": 0.76, "magnetic_order": "none"}, "notes_on_the_results": {"notes": ["Relaxed RbCuZrS₃: space group Cmcm, 12 atoms in the primitive cell, 24.35 Å³ per atom, 3.82 g/cm³", "Neighbours: Rb has 8 S (2 at 3.36, 4 at 3.50 and 2 at 3.55 Å). Cu has 4 S (2 at 2.35 and 2 at 2.42 Å) and 4 Zr at 3.24 Å [CuS₄ tetrahedron, angles 107 to 120°]. Zr has 6 S (4 at 2.66 and 2 at 2.67 Å) and 4 Cu at 3.24 Å [ZrS₆ octahedron, angles 86 to 94°]. S1 has 2 Cu at 2.42 Å (107° apart), 2 Zr at 2.67 Å and 2 Rb at 3.36 Å. S2 has 1 Cu at 2.35 Å, 2 Zr at 2.66 Å and 3 Rb (2 at 3.50 and 1 at 3.55 Å). The shortest Rb–Cu distance is 3.79 Å, Rb–Rb 3.88 Å, Cu–Cu 3.88 Å and Zr–Zr 3.88 Å.", "Formation energy: −1.400 eV per atom, from bcc Rb (space group Im-3m), fcc Cu (space group Fm-3m), hcp Zr (space group P6_3/mmc) and orthorhombic S₈ (space group Fddd).", "Magnetism: no moments survive from a start with parallel spins.", "Band gap (vdW-DF2): 0.76 eV, direct, at Γ."]}, "run_times": {"this_calculation": ["The learned potential PET-MAD, first guess at the structure, which DFT may not use (12 atoms): 14 s on 4 vCPUs (Intel Xeon).", "VASP, vdW-DF2 single point, 2 runs (12 atoms): 76 s (20 k-points, spin-polarised, light settings) and 2.3 min (80 k-points) on 16 vCPUs.", "The learned potential PET-OMat, finite-difference Hessian to precondition DFT's relaxation (12 atoms): 9 s on 4 vCPUs (AMD EPYC).", "VASP, vdW-DF2 relaxation (12 atoms, 48 k-points, 4 steps): 5.7 min on 16 vCPUs (AMD EPYC).", "VASP, vdW-DF2 single point with band energies (12 atoms, 80 k-points, bands at 107 k-points): 4.5 min on 16 vCPUs (AMD EPYC).", "Together these used 3.7 vCPU-hours."]}}